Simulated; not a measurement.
{"formula": "C11H11CaNO7", "space_group": "P-1", "property": "effective masses", "method": {"name": "r²SCAN+rVV10 without spin–orbit coupling or phonons, as the bare bands' conductivity masses, averaged over each edge's carriers at 300 K", "program": "The DFT code and BoltzTraP2 26.3.1"}, "notes": ["A carrier's mass is the harmonic mean over directions.", "The distance to the next band is the least at one k-point, among the states within 0.1 eV of the edge.", "A density-of-states mass gives the effective density of states at 300 K, and can lie under the conductivity mass where a band isn't parabolic.", "Values are capped at 50 mₑ. A heavier mass is only rough, and the interpolation's noise can make it far too light.", "Coordinates of k are in the reciprocal axes of the conventional cell.", "The remaining notes are on the crystal's structure and ground state.", "The gap in r²SCAN+rVV10 is typically 20 to 30% too narrow, by our tests."], "caution": "Some of these results are doubtful; see the notes after them.", "values": {"electron_mass_mₑ": 5.3, "electron_masses_by_direction_mₑ": {"at 11° from b": 3.4, "at 18° from c": 5.6, "at 12° from the normal to the bc plane": 10}, "electron_density_of_states_mass_mₑ": 4.2, "effective_density_of_conduction_states_at_300_K_per_cm3": 2.1e+20, "conduction_bottom_at": "Γ", "distance_to_the_next_conduction_band_eV": 0.3, "hole_mass_mₑ": "over 50", "hole_masses_by_direction_mₑ": {"at 14° from [1−10]": 38, "at 15° from [110]": "over 50", "at 11° from c": "over 50"}, "hole_density_of_states_mass_mₑ": 16, "effective_density_of_valence_states_at_300_K_per_cm3": 1.7e+21, "valence_top_at": "zone-boundary point k = (0.5, 0.5, 0.5)", "distance_to_the_next_valence_band_eV": 0.31}, "structure": {"cell": {"a": 8.203, "b": 8.704, "c": 9.657, "alpha": 65.47, "beta": 78.49, "gamma": 74.1}, "sites": [["Ca", "2i", 0.1707, 0.1378, 0.4666], ["C", "2i", 0.0413, 0.7126, 0.8484], ["C", "2i", 0.1754, 0.7391, 0.4435], ["C", "2i", 0.2628, 0.6198, 0.0159], ["C", "2i", 0.2526, 0.4487, 0.8692], ["C", "2i", 0.3316, 0.0206, 0.9735], ["C", "2i", 0.344, 0.618, 0.469], ["C", "2i", 0.366, 0.0299, 0.1045], ["C", "2i", 0.371, 0.4558, 0.4581], ["C", "2i", 0.4394, 0.9629, 0.7322], ["C", "2i", 0.4737, 0.6599, 0.5112], ["C", "2i", 0.4684, 0.9875, 0.8683], ["O", "2i", 0.0388, 0.2984, 0.2427], ["O", "2i", 0.0575, 0.6909, 0.4137], ["O", "2i", 0.1466, 0.8822, 0.4573], ["O", "2i", 0.1676, 0.0463, 0.9507], ["O", "2i", 0.2467, 0.4112, 0.4182], ["O", "2i", 0.2855, 0.0049, 0.6992], ["O", "2i", 0.4366, 0.0994, 0.3411], ["N", "2i", 0.1788, 0.5988, 0.908], ["H", "2i", -0.0004, 0.1812, 0.1106], ["H", "2i", 0.1453, 0.5113, 0.4095], ["H", "2i", 0.172, 0.0432, 0.8484], ["H", "2i", 0.1878, 0.7286, 0.045], ["H", "2i", 0.1686, 0.4372, 0.8016], ["H", "2i", 0.2749, 0.5022, 0.1196], ["H", "2i", 0.2619, 0.0553, 0.1859], ["H", "2i", 0.2696, 0.3342, 0.9745], ["H", "2i", 0.3897, 0.644, -0.0346], ["H", "2i", 0.3772, 0.46, 0.804], ["H", "2i", 0.4527, 0.7821, 0.5238]], "relaxed_in": "r²SCAN+rVV10", "starting_structure": "a measured one from the Crystallography Open Database"}, "ground_state": {"method": "r²SCAN+rVV10", "program": "dft", "energy_above_hull_meV_per_atom": 165, "magnetic_order": "none"}, "notes_on_the_results": {"notes": ["Holes, whose edge lies at the zone-boundary point k = (0.5, 0.5, 0.5): 38.1 mₑ at 14° from [1−10], 67 at 15° from [110] and 190 at 11° from c, with a harmonic mean of 64. Their density-of-states mass, with all bands and valleys, is 16.4 mₑ. At the edge's own wavevector, the next band lies 0.34 eV lower. Among the states within 0.1 eV of the edge, that vertical distance falls to about 0.31 eV.", "HSE06 puts the valence top at Γ, so the holes' masses may differ from these.", "The remaining notes are on the crystal's structure and ground state.", "Its volume ends 8% smaller than in the measured structure from which it began."], "on_the_method": {"known_error": "We have no test on bands as narrow as its electrons' and holes', whose masses depend strongly on the functional, and whose real carriers often hop as small polarons."}}, "run_times": {"this_property": ["r²SCAN+rVV10 single point with band energies, 5 runs (62 atoms, 18 k-points): from 10 s (bands at 1 k-point) to 65 s (bands at 298 k-points) on 16 vCPUs (AMD EPYC), summing to 3.5 min.", "BoltzTraP2, band interpolation and Boltzmann transport (62 atoms, 4 bands, 309 irreducible k-points): 4 s on 4 vCPUs (AMD EPYC).", "Together these used 57 vCPU-minutes."]}}